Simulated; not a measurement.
{"material": "HfO2 with Ba on 6.25% of the cation sites and compensating vacancies on 3.12% of the O sites, as a (001) film at 0% biaxial strain", "series": ["HfO2 with n Ba on cation sites and n anion vacancies, in a cell of 32 formula units, as a (001) film at 0% strain: the number n changes", "Fluorite oxides with 2 Ba on cation sites and 2 anion vacancies, in a cell of 32 formula units, as a (001) film at 0% strain: the host changes", "HfO2 with 2 X on cation sites and 2 anion vacancies, in a cell of 32 formula units, as a (001) film at 0% strain: the element X changes", "HfO2 with 2 Ba on cation sites and 2 anion vacancies, in a cell of 32 formula units, as a (001) film: the strain changes"], "method": "Plane-wave PAW DFT in our DFT code, with static nuclei, in a neutral periodic cell of 32 formula units, Hf30Ba2O62. Structures were searched with the learned potential PET-MAD, which also proposed the steps, and relaxed on r²SCAN+rVV10's forces at the k-point (¼, ¼, ¼). Values in r²SCAN, PBEsol and LDA are each relaxed again in that functional, on its own lattice, and HSE06's are single points on the r²SCAN+rVV10 structures. Energies, gaps and charges are taken on four k-points that include Γ, after a search for lower electronic states, which also tries spin in the main method, and in the others if the gap is narrow. A gap is between the last filled and the first empty level there, a defect's included. The smooth cutoff is centred at 570 eV, or 510 eV in HSE06. The film is a bulk cell with no surfaces, whose plane is held at this strain from the same composition's stress-free polar phase (positive is tensile). It can stretch and shear out of that plane. The polar phase's long axis is a, its polar and spacer layers alternate along b, and its polar axis is c. Space groups are those of the pure oxides. Each phase was tested for a plateau by relaxing its atoms further, towards 0.001 eV/Å, and then its cell if they moved, and any fall of over 0.5 meV per formula unit was kept. The cations are in one fixed quasi-random arrangement. Coordinations are Hoppe's effective ones, with their weighted bond lengths. PET-MAD tried each compensating vacancy or guest anion on each site in turn, separately in each stress-free phase. With several such vacancies that reaches only a few of their arrangements, so a phase's lowest one may lie several to tens of meV per formula unit under the one that is given. The search for the tetragonal phase leans against forms in which Hf and Zr lose their eighth bond, and of two searches for a sevenfold phase, one that keeps it whole is preferred to one that half collapses. Each rival phase is clamped to the same plane, in the lowest of the orientations that fit it best. The polar phase has the film's named orientation, and is listed again in its own lowest one, which is the fair match for its rivals. Lattices are in the first one's axes. The orientations that are tried follow the pure phase's shape and symmetry, so with dopants or vacancies an untried one can lie lower. The other methods keep the main one's orientations, which needn't be their lowest, as the functionals differ in how far they favour a denser one. A phase that wasn't found may last in an orientation that fits less well. Two cells' levels are lined up by the mean electrostatic potential at their O atoms. There is no vibrational, surface or interface energy.", "known_errors": ["The checks against measurements give mean differences, for r²SCAN+rVV10 unless another method is named. Our marks were set beforehand. A value's is in brackets, and changes between compositions or stresses have to be within 50% of their size, with 80% going the right way.", "The polar phase's lattice constants, against measured ones of HfO2 with Ce, Y or Zr and of ZrO2: 0.6% off on 16 values (mark 1%). This met our marks.", "The HSE06 gap, against a film of Hf0.5Zr0.5O2: 6% too high on 1 value (mark 10%). This met our marks.", "The tetragonal phase's energy over the monoclinic's at 0 K, against the heats of that change in hot HfO2 and ZrO2: 28% too high on 2 values (mark 30%); the change is 98% off. This missed our marks.", "Whether the dopants with which one lab found a high remanent polarisation (Y, La, Sr, Ba, Nd, Sm and Er) favour polar over monoclinic HfO2, at 6.25%, more than those with a low one (Al, Ga, In, Mg, Co and Ni): 42 of 42 pairs go the right way. This met our marks. The order within either group wasn't tested.", "Which way HfO2's phases move with more Y, Sr, Ba, Mg or Ce, against experiment: 5 of 6 go the right way. This met our marks. The wrong one is Mg's.", "Other dopants weren't checked, nor the effects of vacancies or strain.", "VASP's r²SCAN+rVV10 differs by 6% on 23 energies (of 36 meV per formula unit on average).", "In undoped crystals, on 33 energies (of 47 meV per formula unit on average), the differences from the RPA are 6% for r²SCAN+rVV10, 33% for r²SCAN, 13% for PBEsol, 35% for LDA and 50% for HSE06.", "A doped cell's stress-free phases are searched twice, the second time harder. So a lower form may remain.", "Another quasi-random arrangement of the dopants changed 84 energies between phases by 24% on average, and 28 meV per formula unit at most."], "doubts": ["Some of these results are doubtful; see the notes after them."], "energy_over_the_polar_phase_meV_per_formula_unit": {"monoclinic (P2₁/c)": {"r²SCAN+rVV10": 29.8, "r²SCAN": 12.7, "PBEsol": 9.9, "LDA": 23.7, "HSE06": 2.6, "methods_agree_on_the_sign": "yes"}, "antipolar orthorhombic (Pbca)": {"r²SCAN+rVV10": -26.3, "r²SCAN": -23.7, "PBEsol": -23.2, "LDA": -24.4, "HSE06": -24.0, "methods_agree_on_the_sign": "yes"}, "tetragonal (P4₂/nmc)": {"r²SCAN+rVV10": 23.8, "r²SCAN": 21.0, "PBEsol": 15.2, "LDA": 13.9, "HSE06": 14.9, "methods_agree_on_the_sign": "yes"}, "best-oriented polar": {"r²SCAN+rVV10": 0.0, "r²SCAN": 0.0, "PBEsol": 0.0, "LDA": 0.0, "HSE06": 0.0, "methods_agree_on_the_sign": "too close to tell"}}, "lowest_of_these": {"r²SCAN+rVV10": "antipolar", "r²SCAN": "antipolar", "PBEsol": "antipolar", "LDA": "antipolar", "HSE06": "antipolar"}, "changes": {"from": "HfO2 with Ba on 6.25% of the cation sites and compensating vacancies on 3.12% of the O sites, stress-free", "the monoclinic (P2₁/c) phase's energy over that of the polar phase in the film's named orientation, in meV per formula unit": {"r²SCAN+rVV10": 25.7, "r²SCAN": 27.5, "PBEsol": 21.9, "LDA": 20.8, "HSE06": 29.0, "methods_agree_on_the_sign": "yes"}, "the antipolar orthorhombic (Pbca) phase's energy over that of the polar phase in the film's named orientation, in meV per formula unit": {"r²SCAN+rVV10": 1.0, "r²SCAN": 0.5, "PBEsol": 0.6, "LDA": 1.0, "HSE06": -1.7, "methods_agree_on_the_sign": "too close to tell"}, "the tetragonal (P4₂/nmc) phase's energy over that of the polar phase in the film's named orientation, in meV per formula unit": {"r²SCAN+rVV10": 20.4, "r²SCAN": 18.7, "PBEsol": 18.0, "LDA": 19.6, "HSE06": 21.6, "methods_agree_on_the_sign": "yes", "note": "In the other case the tetragonal cell has lost many of its eighth bonds."}, "the polar phase's gap, in eV": {"r²SCAN+rVV10": 0.0, "r²SCAN": 0.0, "PBEsol": 0.0, "LDA": 0.0, "HSE06": 0.0, "methods_agree_on_the_sign": "too close to tell"}, "the polar phase's last filled and first empty levels, in eV": {"HSE06": [0.0, 0.0]}}, "phases": {"polar orthorhombic (Pca2₁)": {"search": "PET-MAD relaxed 17 starts, of which 17 kept this phase, and r²SCAN+rVV10 refined 1.", "r²SCAN+rVV10": {"a_b_c_A": [5.278, 5.013, 5.103], "angles_deg": [90.2, 90.0, 90.0], "volume_per_cation_site_A3": 33.76, "by_element": {"Ba": {"coordination": 6.7, "bond_A": 2.6, "bader_charge_e": 1.53}, "Hf": {"coordination": 6.5, "bond_A": 2.125, "bader_charge_e": 2.72}, "O": {"coordination": 3.2, "bond_A": 2.126, "bader_charge_e": -1.36}}, "mean_anion_shifts_from_fluorite_A": {"tetragonal_along_a": 0.354, "polar_along_c": 0.294, "antipolar_along_c": 0.298}, "mean_stress_in_the_plane_GPa": 0.0, "rms_shift_from_the_pure_phase_A": 0.19}, "r²SCAN": {"a_b_c_A": [5.295, 5.03, 5.121], "angles_deg": [90.1, 90.0, 90.0]}, "PBEsol": {"a_b_c_A": [5.273, 5.016, 5.101], "angles_deg": [90.1, 90.0, 90.0]}, "LDA": {"a_b_c_A": [5.226, 4.973, 5.054], "angles_deg": [90.2, 90.0, 90.0]}, "gap_eV": {"r²SCAN+rVV10": 4.37, "r²SCAN": 4.41, "PBEsol": 3.81, "LDA": 3.78, "HSE06": 5.44}, "lowest_sites_found": [{"what": "anion vacancy", "bonded_sites": ["Ba", "Hf", "Hf"], "nearest_dopant_A": 2.0, "nearest_vacancy_A": 6.9}, {"what": "anion vacancy", "bonded_sites": ["Ba", "Hf", "Hf"], "nearest_dopant_A": 2.0, "nearest_vacancy_A": 6.9}]}, "monoclinic (P2₁/c)": {"search": "PET-MAD relaxed 22 starts, of which 22 kept this phase, and r²SCAN+rVV10 refined 4.", "r²SCAN+rVV10": {"a_b_c_A": [5.278, 5.013, 5.342], "angles_deg": [97.1, 89.8, 90.0], "volume_per_cation_site_A3": 35.07, "by_element": {"Ba": {"coordination": 6.0, "bond_A": 2.568, "bader_charge_e": 1.53}, "Hf": {"coordination": 6.4, "bond_A": 2.118, "bader_charge_e": 2.71}, "O": {"coordination": 3.2, "bond_A": 2.123, "bader_charge_e": -1.36}}, "mean_stress_in_the_plane_GPa": 0.7}, "r²SCAN": {"a_b_c_A": [5.295, 5.03, 5.36], "angles_deg": [97.2, 89.9, 90.0]}, "PBEsol": {"a_b_c_A": [5.273, 5.016, 5.341], "angles_deg": [97.4, 89.9, 90.0]}, "LDA": {"a_b_c_A": [5.226, 4.973, 5.292], "angles_deg": [97.4, 89.8, 90.0]}, "gap_eV": {"r²SCAN+rVV10": 3.92, "r²SCAN": 3.96, "PBEsol": 3.42, "LDA": 3.38, "HSE06": 5.0}, "last_filled_and_first_empty_levels'_shifts_from_the_polar_phase_eV": {"HSE06": [0.03, -0.42]}, "lowest_sites_found": [{"what": "anion vacancy", "bonded_sites": ["Ba", "Hf", "Hf"], "nearest_dopant_A": 2.0, "nearest_vacancy_A": 6.0}, {"what": "anion vacancy", "bonded_sites": ["Ba", "Hf", "Hf"], "nearest_dopant_A": 2.0, "nearest_vacancy_A": 6.0}]}, "antipolar orthorhombic (Pbca)": {"search": "PET-MAD relaxed 18 starts, of which 18 kept this phase, and r²SCAN+rVV10 refined 1.", "r²SCAN+rVV10": {"a_b_c_A": [5.278, 5.013, 5.101], "angles_deg": [90.0, 89.6, 90.0], "volume_per_cation_site_A3": 33.74, "by_element": {"Ba": {"coordination": 7.1, "bond_A": 2.629, "bader_charge_e": 1.54}, "Hf": {"coordination": 6.5, "bond_A": 2.128, "bader_charge_e": 2.72}, "O": {"coordination": 3.2, "bond_A": 2.128, "bader_charge_e": -1.36}}, "mean_stress_in_the_plane_GPa": 1.5}, "r²SCAN": {"a_b_c_A": [5.295, 5.03, 5.119], "angles_deg": [90.0, 89.5, 90.0]}, "PBEsol": {"a_b_c_A": [5.273, 5.016, 5.1], "angles_deg": [90.0, 89.5, 90.0]}, "LDA": {"a_b_c_A": [5.226, 4.973, 5.05], "angles_deg": [90.0, 89.7, 90.0]}, "gap_eV": {"r²SCAN+rVV10": 4.61, "r²SCAN": 4.65, "PBEsol": 4.07, "LDA": 4.0, "HSE06": 5.74}, "last_filled_and_first_empty_levels'_shifts_from_the_polar_phase_eV": {"HSE06": [-0.11, 0.19]}, "lowest_sites_found": [{"what": "anion vacancy", "bonded_sites": ["Ba", "Hf", "Hf"], "nearest_dopant_A": 2.0, "nearest_vacancy_A": 6.6}, {"what": "anion vacancy", "bonded_sites": ["Ba", "Hf", "Hf"], "nearest_dopant_A": 2.0, "nearest_vacancy_A": 6.6}]}, "tetragonal (P4₂/nmc)": {"search": "PET-MAD relaxed 26 starts, of which 26 kept this phase, and r²SCAN+rVV10 refined 3.", "r²SCAN+rVV10": {"a_b_c_A": [5.278, 5.013, 5.108], "angles_deg": [90.0, 89.5, 90.0], "volume_per_cation_site_A3": 33.79, "by_element": {"Ba": {"coordination": 7.5, "bond_A": 2.613, "bader_charge_e": 1.54}, "Hf": {"coordination": 6.5, "bond_A": 2.128, "bader_charge_e": 2.72}, "O": {"coordination": 3.3, "bond_A": 2.133, "bader_charge_e": -1.37}}, "mean_stress_in_the_plane_GPa": -1.4, "rms_shift_from_the_pure_phase_A": 0.39, "share_of_Hf_and_Zr_with_eight_bonds_of_those_that_vacancies_allow": 0.31}, "r²SCAN": {"a_b_c_A": [5.295, 5.03, 5.12], "angles_deg": [90.0, 89.5, 90.0]}, "PBEsol": {"a_b_c_A": [5.273, 5.016, 5.104], "angles_deg": [90.0, 89.4, 90.0]}, "LDA": {"a_b_c_A": [5.226, 4.973, 5.06], "angles_deg": [90.1, 89.3, 90.0]}, "gap_eV": {"r²SCAN+rVV10": 4.69, "r²SCAN": 4.73, "PBEsol": 4.15, "LDA": 4.11, "HSE06": 5.85}, "last_filled_and_first_empty_levels'_shifts_from_the_polar_phase_eV": {"HSE06": [-0.08, 0.33]}, "lowest_sites_found": [{"what": "anion vacancy", "bonded_sites": ["Ba", "Hf", "Hf", "Hf"], "nearest_dopant_A": 2.1, "nearest_vacancy_A": 5.7}, {"what": "anion vacancy", "bonded_sites": ["Ba", "Hf", "Hf", "Hf"], "nearest_dopant_A": 2.1, "nearest_vacancy_A": 5.7}]}, "non-polar orthorhombic (Pbcn)": {"search": "PET-MAD relaxed 4 starts, of which 0 kept this phase, and r²SCAN+rVV10 refined 1.", "not_found": "In r²SCAN+rVV10 it relaxed to a structure nearer to the monoclinic phase. It ended 0.24 Å rms from the pure monoclinic phase, with 0 atoms over 0.7 Å from its sites, and 28% of the way to the tetragonal phase. That end lies at +36.8 meV per formula unit from the polar phase."}, "best-oriented polar": {"search": "PET-MAD relaxed 18 starts, of which 18 kept this phase, and r²SCAN+rVV10 refined 2.", "r²SCAN+rVV10": {"a_b_c_A": [5.278, 5.013, 5.103], "angles_deg": [90.2, 90.0, 90.0], "volume_per_cation_site_A3": 33.76, "by_element": {"Ba": {"coordination": 6.7, "bond_A": 2.6, "bader_charge_e": 1.53}, "Hf": {"coordination": 6.5, "bond_A": 2.125, "bader_charge_e": 2.72}, "O": {"coordination": 3.2, "bond_A": 2.126, "bader_charge_e": -1.36}}, "mean_stress_in_the_plane_GPa": 0.0}, "r²SCAN": {"a_b_c_A": [5.295, 5.03, 5.121], "angles_deg": [90.1, 90.0, 90.0]}, "PBEsol": {"a_b_c_A": [5.273, 5.016, 5.101], "angles_deg": [90.1, 90.0, 90.0]}, "LDA": {"a_b_c_A": [5.226, 4.973, 5.054], "angles_deg": [90.2, 90.0, 90.0]}, "gap_eV": {"r²SCAN+rVV10": 4.37, "r²SCAN": 4.41, "PBEsol": 3.81, "LDA": 3.78, "HSE06": 5.44}, "last_filled_and_first_empty_levels'_shifts_from_the_polar_phase_eV": {"HSE06": [0.0, 0.0]}}}, "r²SCAN+rVV10_structure_of_the_polar_phase": {"cell_A": [[10.556, 0.0, 0.0], [0.0, 10.027, 0.0], [-0.004, -0.031, 10.206]], "fractional_positions": {"Ba": "0.9919 0.9644 0.9911; 0.2575 0.4682 0.2392", "Hf": "0.0196 0.0130 0.4963; 0.9802 0.2445 0.2467; 0.9801 0.2471 0.7517; 0.0122 0.5213 0.0023; 0.0200 0.5087 0.4995; 0.9892 0.7404 0.2603; 0.9891 0.7335 0.7290; 0.2318 0.0200 0.2565; 0.2346 0.0074 0.7455; 0.2549 0.2333 0.9793; 0.2667 0.2396 0.5097; 0.2320 0.5115 0.7504; 0.2702 0.7474 0.0009; 0.2699 0.7433 0.4972; 0.5146 0.0164 0.0039; 0.5202 0.0104 0.5036; 0.5021 0.2354 0.2614; 0.4846 0.2448 0.7532; 0.5098 0.5114 0.9964; 0.5155 0.5158 0.4993; 0.4832 0.7490 0.2529; 0.4828 0.7449 0.7501; 0.7414 0.0127 0.2478; 0.7341 0.0143 0.7478; 0.7640 0.2485 0.0012; 0.7711 0.2449 0.5014; 0.7337 0.5131 0.2564; 0.7316 0.5120 0.7523; 0.7457 0.7368 0.0128; 0.7659 0.7460 0.5037", "O": "0.1456 0.1671 0.1331; 0.1204 0.1598 0.3772; 0.1306 0.1459 0.6235; 0.1212 0.1567 0.8640; 0.0388 0.4164 0.1729; 0.1818 0.4101 0.4707; 0.0601 0.4216 0.6947; 0.1854 0.4208 0.9460; 0.1143 0.6809 0.1112; 0.1183 0.6484 0.3789; 0.1346 0.6488 0.6213; 0.1138 0.6531 0.8675; 0.0647 0.9243 0.2351; 0.1944 0.9242 0.4502; 0.0630 0.9138 0.6919; 0.2070 0.9114 0.9196; 0.3863 0.1395 0.1240; 0.3739 0.1110 0.3741; 0.3874 0.1087 0.6253; 0.3695 0.1034 0.8716; 0.4267 0.3478 0.4236; 0.3143 0.3368 0.6935; 0.4263 0.3439 0.9321; 0.3946 0.6298 0.1146; 0.3807 0.6191 0.3806; 0.3810 0.6043 0.6262; 0.3645 0.6102 0.8724; 0.3215 0.8599 0.1761; 0.4350 0.8506 0.4286; 0.3214 0.8408 0.6775; 0.4488 0.8446 0.9284; 0.6345 0.1461 0.1277; 0.6257 0.1436 0.3790; 0.6344 0.1515 0.6269; 0.6114 0.1461 0.8793; 0.5369 0.4118 0.1791; 0.6760 0.4085 0.4282; 0.5661 0.4159 0.6841; 0.6799 0.4178 0.9311; 0.6288 0.6398 0.1321; 0.6202 0.6512 0.3781; 0.6333 0.6478 0.6281; 0.6138 0.6478 0.8773; 0.5752 0.9113 0.1761; 0.6879 0.9124 0.4290; 0.5699 0.9121 0.6788; 0.7052 0.9167 0.9332; 0.8746 0.1205 0.1284; 0.8712 0.1052 0.3761; 0.8846 0.1086 0.6221; 0.8529 0.1292 0.8638; 0.7995 0.3433 0.1849; 0.9303 0.3451 0.4272; 0.8140 0.3474 0.6748; 0.9233 0.3598 0.9239; 0.8715 0.6076 0.1248; 0.8652 0.6094 0.3750; 0.8801 0.6018 0.6237; 0.8691 0.6492 0.8791; 0.8269 0.8473 0.1717; 0.9370 0.8352 0.4502; 0.8195 0.8438 0.6872"}}, "notes_on_the_results": {"doubts": ["The cell that is listed as tetragonal is so only on average. It has distorted with the cell's own period, and only 31% of the Hf and Zr that could have eight bonds keep them. An undistorted tetragonal phase would lie higher."]}, "run_times": ["one phase's search with PET-MAD, and its r²SCAN+rVV10 relaxations in our DFT code, 5 runs (94 atoms): 995 to 1,939 s each on 4 vCPUs (AMD EPYC).", "one phase's search with PET-MAD, and its r²SCAN+rVV10 relaxations in our DFT code, 5 runs (94 atoms): 2,187 to 3,698 s each on 8 vCPUs (AMD EPYC).", "tighter r²SCAN+rVV10 relaxations of the phases in our DFT code, 6 runs (94 atoms): 53 to 86 s each on 8 vCPUs (AMD EPYC, AMD EPYC 9755).", "one phase's r²SCAN+rVV10 relaxations in our DFT code as a clamped film, with starts and steps from PET-MAD, 6 runs (94 atoms): 181 to 425 s each on 8 vCPUs (AMD EPYC, AMD EPYC 9755, Intel Xeon).", "r²SCAN+rVV10 single points in our DFT code, with a search for lower electronic states and Bader charges (94 atoms): 2,269 s on 8 vCPUs (AMD EPYC 9755).", "the phases, bands and saddle relaxed again in r²SCAN, in our DFT code, with steps from PET-MAD (94 atoms): 1,052 s on 8 vCPUs (AMD EPYC 9755).", "tighter r²SCAN relaxations of the phases in our DFT code (94 atoms): 324 s on 8 vCPUs (AMD EPYC 9755).", "r²SCAN single points in our DFT code, with a search for lower electronic states (94 atoms): 727 s on 8 vCPUs (AMD EPYC 9755).", "the phases, bands and saddle relaxed again in PBEsol, in our DFT code, with steps from PET-MAD (94 atoms): 925 s on 8 vCPUs (AMD EPYC 9755).", "tighter PBEsol relaxations of the phases in our DFT code (94 atoms): 220 s on 8 vCPUs (AMD EPYC 9755).", "PBEsol single points in our DFT code, with a search for lower electronic states (94 atoms): 237 s on 8 vCPUs (AMD EPYC 9755).", "the phases, bands and saddle relaxed again in LDA, in our DFT code, with steps from PET-MAD (94 atoms): 796 s on 8 vCPUs (AMD EPYC 9755).", "tighter LDA relaxations of the phases in our DFT code (94 atoms): 197 s on 8 vCPUs (AMD EPYC 9755).", "LDA single points in our DFT code, with a search for lower electronic states (94 atoms): 182 s on 8 vCPUs (AMD EPYC 9755).", "HSE06 single points in our DFT code, with a search for lower electronic states (94 atoms): 63 s on one H100."]}